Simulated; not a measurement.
{"material": "amorphous Si₈₁Al₁₀B₉ oxynitride with 75% N", "nominal_atomic_percent": {"Al": 4.19, "B": 3.77, "N": 43.56, "O": 14.52, "Si": 33.96}, "how_its_cells_were_made": "The learned potential PET-MAD-S 1.6 cooled 6 melts of about 99 atoms (starting temperature 4000 to 4400 K) at 110 to 120 K/ps, with its pressure corrected to DFT's, to 45% of their starting temperature, and then to 300 K in a few ps. VASP, in r²SCAN+rVV10 without spin, then relaxed each glass's atoms and volume at 0 K. Springs kept the hot anions from pairing. So fast a quench leaves more disorder than a real glass has, and the composition may really crystallise or unmix.", "caution": "Some of these results are doubtful; see the notes after them.", "cell": "Number 4 of 6. One cell's values scatter about the glass's.", "atoms_in_the_cell": {"Al": 4, "B": 4, "N": 44, "O": 14, "Si": 34}, "structure": {"method": "A learned potential's quench, last relaxed in r²SCAN+rVV10 by our DFT code.", "cubic_cell_side_angstrom": 10.382, "positions_angstrom": {"Al": [[7.54, 6.34, 3.09], [10.03, 8.71, 9.43], [0.55, 2.54, 6.3], [4.05, 8.86, 1.0]], "B": [[2.45, 6.07, 6.52], [7.05, 4.31, 3.92], [0.97, 0.08, 4.78], [8.08, 6.4, 8.82]], "N": [[2.7, 5.15, 10.23], [5.88, 8.66, 1.05], [1.94, 7.45, 6.43], [2.49, 7.18, 3.79], [7.18, 4.65, 2.57], [7.23, 3.38, 0.07], [0.7, 1.61, 4.45], [1.18, 1.16, 9.85], [5.91, 1.57, 9.46], [3.57, 0.83, 7.9], [9.85, 3.83, 3.23], [10.25, 1.21, 7.3], [10.04, 4.13, 6.04], [6.02, 3.53, 4.55], [8.87, 9.1, 3.56], [1.01, 7.39, 9.49], [3.57, 2.11, 3.67], [8.95, 5.68, 8.24], [2.37, 2.7, 6.17], [9.21, 9.46, 0.52], [1.85, 4.31, 3.91], [0.09, 9.51, 5.53], [3.2, 7.28, 1.03], [7.08, 0.75, 1.49], [7.29, 7.41, 9.3], [4.27, 8.64, 5.65], [0.97, 5.81, 1.74], [10.19, 6.61, 4.13], [4.11, 5.0, 2.78], [4.34, 10.09, 2.33], [5.7, 5.85, 0.63], [2.24, 9.95, 4.39], [7.96, 5.21, 4.71], [0.32, 3.53, 8.58], [9.86, 1.44, 1.76], [5.76, 9.51, 8.22], [8.91, 9.17, 8.04], [6.36, 9.88, 3.96], [5.27, 3.04, 1.63], [8.14, 7.19, 1.61], [7.71, 3.23, 7.48], [6.43, 7.89, 6.66], [6.33, 7.08, 4.25], [8.75, 1.5, 9.56]], "O": [[3.68, 7.83, 8.28], [1.46, 3.12, 1.4], [3.66, 10.08, 10.0], [8.03, 0.0, 5.95], [2.06, 5.44, 7.66], [8.37, 1.52, 3.96], [8.59, 7.4, 5.87], [0.46, 8.28, 2.14], [5.06, 2.87, 6.94], [3.38, 5.54, 5.65], [2.03, 0.6, 1.94], [6.28, 5.33, 6.61], [1.52, 9.45, 8.31], [3.11, 3.2, 8.66]], "Si": [[9.73, 2.12, 3.33], [6.75, 7.31, 0.58], [0.99, 7.0, 2.96], [2.01, 7.85, 8.12], [3.55, 2.44, 7.3], [2.24, 2.73, 4.51], [7.27, 8.65, 8.04], [6.02, 9.91, 2.23], [8.68, 0.68, 0.73], [10.28, 1.86, 8.87], [4.84, 8.39, 7.25], [9.3, 4.22, 7.57], [2.0, 4.33, 8.88], [1.8, 6.52, 0.36], [7.39, 2.48, 9.01], [6.24, 2.03, 0.71], [7.95, 10.37, 4.31], [2.38, 0.28, 9.01], [5.82, 8.52, 4.88], [9.64, 4.93, 4.6], [6.31, 3.71, 6.34], [9.2, 8.51, 1.94], [0.93, 4.26, 2.42], [4.01, 5.74, 1.08], [9.45, 10.19, 6.78], [1.07, 1.56, 1.13], [2.67, 8.36, 5.06], [3.06, 5.56, 4.02], [7.12, 6.47, 5.71], [3.15, 0.5, 3.14], [4.9, 0.37, 8.9], [4.76, 3.35, 3.22], [6.41, 4.36, 1.15], [9.59, 8.1, 4.83]]}}, "density": {"method": "The volume that VASP's r²SCAN+rVV10 gave after the learned potential's quench.", "known_error": "It was 4% from the measured density (root mean square) in 45 oxide glasses and dense films.", "g_per_cm3": 2.89}, "thermal_conductivity": {"method": "Calculated by the harmonic theory of Allen and Feldman, in r²SCAN+rVV10 without spin, by our plane-wave PAW DFT code. That relaxed the cell's atoms again at its volume, to 0.003 eV/Å, and found its force constants by perturbation theory, at 500 eV and Γ. They were interpolated to 4×4×4 wavevectors, with the long-ranged forces of the Born charges. A mode's diffusivity sums its couplings to the others by the heat flux, and we gave that sum's delta function a Gaussian's standard deviation of 1.8 meV, which is four spacings of the lower half of the modes. The modes have Bose–Einstein statistics, and the structure is frozen at every temperature. Anharmonicity, the long free paths of sound waves, any electrons' heat and a film's interfaces are left out.", "known_error": "It usually reads low, and it failed its check on films. For about 55 bulk oxide glasses at room temperature, it gave a median 0.8 of the measured value, and 0.65 to 1.1 for eight in ten. About a quarter of those were measured as diffusivities, which we multiplied by our own heat capacities. For 19 oxide and nitride films the median was 0.8 too, but that range was 0.5 to 1.6, and it predicted the changes between one laboratory's films no better than assuming none. In–Zn and In–Ga–Zn oxides read 0.45 to 0.75, and no oxide of Hf or Zr could be checked. Other temperatures are nearly unchecked, and the cold values can be much lower still, as Si₃N₄'s was at 100 K.", "cautions": ["Some of these results are doubtful; see the notes after them."], "at_300_k_w_per_m_k": 1.3, "along_x_y_and_z_at_300_k_w_per_m_k": [1.26, 1.35, 1.29], "by_temperature_w_per_m_k": {"100 K": 0.484, "150 K": 0.777, "200 K": 1.0, "250 K": 1.17, "300 K": 1.3, "400 K": 1.47, "500 K": 1.58, "600 K": 1.64}, "notes_on_the_results": {"cautions": ["In this cell, halving or doubling the Gaussian changes the value at 100 K by 15%."]}}, "dielectric_response": {"method": "Perturbation theory in r²SCAN+rVV10 by our DFT code, on a shifted 2×2×2 mesh, with the ions' part from the harmonic modes at Γ. One soft mode can dominate that part in a cell.", "known_error": "These weren't themselves checked against measurements. In 356 oxide cells both constants were a median 2% above those of a method in VASP, whose static constant erred by about 25% against measured oxides. That one was 1.6 to 1.8 times too high for five of nine films with much La or Zr, and only 0.4 to 0.6 of the four highest measured constants, those of Nb₂O₅, SrTa₂O₆, LaLuO₃ and a bismuth borate.", "electronic_dielectric_constant": 3.66, "static_dielectric_constant": 7.76, "mean_born_charges_e": {"Al": 2.74, "B": 1.86, "N": -2.34, "O": -1.95, "Si": 3.29}}, "notes_on_the_results": {"caution": ["In this cell, as last relaxed in r²SCAN+rVV10 by our DFT code, boron has only two neighbours within 2 Å at 1 of 4 sites. The learned potential's fast quench often leaves such atoms, which a real glass needn't have. In r²SCAN+rVV10, cells with them typically have a harmonic mode at 1,800 to 2,100 cm⁻¹, which cells without them lack."]}, "run_times": ["r²SCAN+rVV10 relaxation, perturbation theory with a field and Allen–Feldman sums in our DFT code (100 atoms): 367 s on 16 vCPUs (AMD EPYC)."]}